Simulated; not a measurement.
{"formula": "LaMnRhP2", "space_group": "I-4m2", "property": "Bader charges", "method": {"name": "r²SCAN, with Bader's analysis of the density", "program": "our DFT code", "known_error": "In our tests on over 100 crystals, our DFT code's and VASP's mean charges of an element differed by 0.01 e in the median, and by about 0.3 e at most, in perchlorates, where our DFT code's match a calculation with all the electrons."}, "notes": ["Sites are numbered by element in the order of the structure's list, and are given only where an element's atoms differ by 0.05 e or more.", "A range is over the atoms of one site, which the magnetic order or its distortion makes unlike.", "A Bader charge is not an oxidation state: in a salt it's usually smaller, and in an alloy it also counts how the atoms share the space.", "Our own script averages the atoms' charges, and gives any maximum of the density on a bond between two like atoms of a non-metal or metalloid to those atoms.", "Electrons between the atoms, as in an electride, count as an atom's unless the density has a maximum there.", "The remaining notes are on the crystal's structure and ground state.", "r²SCAN can give a metal moments that are too large, or that the real one lacks, and can choose the wrong order."], "caution": "The crystal's structure or ground state is in some doubt; see the notes after the results.", "values": {"mean_charges_e": {"La": 1.59, "Mn": 0.83, "Rh": -0.44, "P": -0.99}, "charges_of_unlike_sites_e": {"P": {"from": -1.02, "to": -0.96}}, "mean_basin_volumes_Å3": {"La": 21.4, "Mn": 11.0, "Rh": 17.6, "P": 19.7}}, "structure": {"cell": {"a": 3.95, "c": 11.455}, "sites": [["La", "2a", 0, 0, 0], ["Mn", "2c", 0, 0.5, 0.25], ["Rh", "2d", 0, 0.5, 0.75], ["P", "4e", 0, 0, 0.3659]], "relaxed_in": "r²SCAN", "starting_structure": "a calculated one from the Alexandria database"}, "ground_state": {"method": "r²SCAN", "program": "our DFT code", "energy_above_hull_meV_per_atom": 70, "magnetic_order": "antiferromagnetic"}, "notes_on_the_results": {"notes": ["The remaining notes are on the crystal's structure and ground state.", "In its magnetic order, a distortion shifts atoms by up to 0.06 Å, which is averaged out in the structure that is given."]}, "run_times": {"this_property": ["Our DFT code, r²SCAN single point with Bader charges (20 atoms, 576 k-points, spin-polarised): 5.9 min on 16 vCPUs (AMD EPYC)."]}}